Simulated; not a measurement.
{"formula": "Cs4AgIBr2", "space_group": "P2/m", "property": "Bader charges", "method": {"name": "r²SCAN+rVV10, with Bader's analysis of the density", "program": "our DFT code", "known_error": "In our tests on over 100 crystals, our DFT code's and VASP's mean charges of an element differed by 0.01 e in the median, and by about 0.3 e at most, in perchlorates, where our DFT code's match a calculation with all the electrons."}, "notes": ["A Bader charge is not an oxidation state: in a salt it's usually smaller, and in an alloy it also counts how the atoms share the space.", "Our own script averages the atoms' charges, and gives any maximum of the density on a bond between two like atoms of a non-metal or metalloid to those atoms.", "The values leave out spin–orbit coupling.", "The remaining notes are on the crystal's structure and ground state.", "r²SCAN+rVV10 puts Cu's and Ag's filled d levels too high, so such a compound's gap is typically 1 to 2 eV too narrow, and can close."], "structure": {"cell": {"a": 9.063, "b": 5.213, "c": 9.088, "beta": 109.25}, "sites": [["Cs", "2m", 0.2415, 0, 0.7343], ["Cs", "2n", 0.252, 0.5, 0.264], ["Ag", "1a", 0, 0, 0], ["I", "1e", 0.5, 0.5, 0], ["Br", "1f", 0, 0.5, 0.5], ["Br", "1g", 0.5, 0, 0.5]], "relaxed_in": "r²SCAN+rVV10", "starting_structure": "a calculated one from the Alexandria database"}, "values": {"mean_charges_e": {"Cs": 0.8, "Ag": -0.72, "I": -0.81, "Br": -0.84}, "mean_basin_volumes_Å3": {"Cs": 42.5, "Ag": 57.6, "I": 63.0, "Br": 49.5}}, "ground_state": {"method": "r²SCAN+rVV10", "program": "our DFT code", "energy_above_hull_meV_per_atom": 97, "magnetic_order": "none"}, "notes_on_the_results": {"notes": ["The basins leave out 4% of the cell, where the density is under 0.001 electrons per bohr³."]}, "run_times": {"this_property": ["Our DFT code, r²SCAN+rVV10 single point with Bader charges (8 atoms, 96 k-points): 52 s on 4 vCPUs (Intel Xeon)."]}}